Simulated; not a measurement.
{"formula": "TaCo3B2", "space_group": "P6/mmm", "property": "relaxed structure and formation energy", "method": {"name": "r²SCAN", "program": "dft", "known_error": "On alloys and other crystals with few anions or none in our tests, it missed measured formation enthalpies by 0.05 eV per atom and volumes by 1.5% on average. Its competing phases and elements may have used any of our builds. Put on one zero, their energies agreed within 0.13 meV per atom in nine of ten, but about one magnetic run in fifty ended in another state."}, "notes": ["A learned potential took the relaxation's first steps, and DFT finished it. No distortion of lower symmetry was looked for, except any that an order of spins or orbitals brings, so the crystal may be unstable against one.", "The values with spin–orbit coupling rest on a further run, with no atom moved. All the others leave it out.", "The hull is built from a list of measured and predicted phases of these elements, in the same method. Most of those were relaxed by a learned potential and then loosely by DFT, which in a few left the potential's cell as it was.", "In our tests the cohesive energies of 22 transition metals missed by 0.4 eV per atom on average, and a compound carries its elements' errors in proportion.", "The states at the Fermi level are averaged over about 0.1 eV.", "The formation energy is relative to bcc Ta, ferromagnetic fcc Co (lower in r²SCAN than its usual form) and α-rhombohedral B.", "Our list of phases has no other structure of this formula, so none was compared.", "r²SCAN puts the magnetic metals Cr, Fe and Co too low in energy beside many of their compounds, so one that has been made can seem unstable, most of all where that element is among its competing phases. In our tests, the formation energies of CoSb, Co₂P, Zr₂Co, HfCo₂, FeGe, FeSi and Cr₃Si lay about 0.1 to 0.2 eV per atom above measured ones, but those of Pt's alloys with Cr or Fe (CrPt₃, FePt, FePt₃ and Fe₃Pt) lay about as far below."], "structure": {"cell": {"a": 4.765, "c": 2.946}, "sites": [["Ta", "1a", 0, 0, 0], ["Co", "3g", 0.5, 0, 0.5], ["B", "2c", "1/3", "2/3", 0]], "relaxed_in": "r²SCAN", "before_relaxation": {"source": "a calculated one from the Alexandria database", "space_group": "P6/mmm", "cell": {"a": 4.812, "c": 2.959}, "sites": [["Ta", "1a", 0, 0, 0], ["Co", "3g", 0.5, 0, 0.5], ["B", "2c", "1/3", "2/3", 0]]}}, "values": {"formation_energy_eV_per_atom": -0.327, "energy_above_hull_meV_per_atom": 93, "cohesive_energy_eV_per_atom": 6.08, "band_gap_eV": 0.0, "states_at_fermi_level_per_eV_per_atom": 0.45, "unenhanced_sommerfeld_coefficient_mJ_per_K2_per_mol_of_atoms": 1.07, "density_g_per_cm3": 10.88, "volume_Å3_per_atom": 9.65, "magnetic_order": "none", "list_of_orders": [{"order": "parallel spins", "energy_meV_per_magnetic_atom": -1.0}, {"order": "no moments", "energy_meV_per_magnetic_atom": 0}], "formation_energy_with_spin_orbit_eV_per_atom": -0.326, "band_gap_with_spin_orbit_eV": 0.0, "states_at_fermi_level_with_spin_orbit_per_eV_per_atom": 0.46, "dimensions_of_bonding": 3, "is_polar": false, "nearest_neighbours_Å": {"Co–B": 2.02, "Ta–B": 2.75}, "neighbours": {"Ta": "6 B at 2.75 Å, 12 Co at 2.80 Å and 2 Ta at 2.95 Å", "Co": "4 B at 2.02 Å, 4 Co at 2.38 Å and 4 Ta at 2.80 Å", "B": "6 Co at 2.02 Å and 3 Ta at 2.75 Å [BCo₆Ta₃ tricapped trigonal prism]"}, "lowest_mixture_of_other_formulas": [{"formula": "TaCoB2", "space_group": "Pnma", "share_of_atoms": 0.667, "formation_energy_eV_per_atom": -0.63, "structure_is_from": "our own calculations"}, {"formula": "Co", "share_of_atoms": 0.333}], "energy_above_that_mixture_meV_per_atom": 93}, "notes_on_the_results": {"notes": ["The relaxed crystal is itself among the listed phases, one from Alexandria.", "This is the lowest state found from seven collinear starts. The list's distances and energies, per Ta or Co atom, are from rougher runs with fewer k-points, on the structure relaxed from parallel spins. The differences below zero are too small for those runs to tell, and the lowest had no final run."]}, "run_times": {"relaxation_and_ground_state": ["The learned potential PET-OMat, first guess at the structure, which DFT may not use (6 atoms): 10 s on 4 vCPUs (AMD EPYC).", "r²SCAN single point, 11 runs: from 9 s (6 atoms, 768 k-points, light settings) to 36 s (6 atoms, 2,057 k-points, spin-polarised) on 4 vCPUs (Intel Xeon), summing to 3.4 min.", "r²SCAN single point, 4 runs (spin-polarised): from 15 s to 30 s (both of those: 12 atoms, 384 k-points, light settings) on 16 vCPUs (Intel Xeon), summing to 84 s.", "r²SCAN relaxation (6 atoms, 832 k-points, 6 steps): 14 s on 4 vCPUs (Intel Xeon).", "r²SCAN relaxation (6 atoms, 2,057 k-points, 6 steps): 11 s on 16 vCPUs (Intel Xeon).", "r²SCAN single point with band energies (6 atoms, 832 k-points, bands at 296 k-points): 7 s on 4 vCPUs (Intel Xeon).", "r²SCAN single point with density of states (6 atoms, 360 k-points, 2,880-point k-mesh for the density of states): 11 s on 4 vCPUs (Intel Xeon).", "r²SCAN+SOC single point with density of states (6 atoms, 360 k-points, 2,880-point k-mesh for the density of states): 16 s on 16 vCPUs (Intel Xeon).", "Together these used 46 vCPU-minutes."]}}